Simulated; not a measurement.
{"formula": "CuMnGaSe3", "space_group": "Cm", "property": "magnetic ground state among collinear orders", "method": {"name": "r²SCAN", "program": "dft", "known_error": "On insulators without a U in our tests, it told rightly whether a magnet has a net moment or is an antiferromagnet in 124 of 135, missed measured ordered moments by 0.4 μB on average, and gave an order to 9 of 22 that really have none. Its competing phases and elements may have used one too. Put on one zero, their energies agreed within 0.13 meV per atom in nine of ten, but about one magnetic run in fifty ended in another state."}, "notes": ["The moments are spins alone, and a site's is that within a sphere whose radius is about 0.4 of its atom's shortest bond."], "caution": "Some of these results are doubtful; see the notes after them.", "structure": {"cell": {"a": 13.312, "b": 3.984, "c": 5.724, "beta": 115.42}, "sites": [["Cu", "2a", 0, 0, 0], ["Mn", "2a", 0.3331, 0, 0.3249], ["Ga", "2a", 0.6611, 0, 0.6381], ["Se", "2a", 0.1585, 0, 0.8938], ["Se", "2a", 0.5013, 0, 0.2332], ["Se", "2a", 0.8334, 0, 0.5933]], "relaxed_in": "r²SCAN", "starting_structure": "a calculated one, made by putting other elements into a structure from the Materials Project or the Crystallography Open Database and relaxing it with the learned potential PET-OMat"}, "values": {"magnetic_order": "antiferromagnetic", "kind_of_order_is_decided_in_this_method": true, "net_moment_μB_per_formula_unit": 0.0, "site_moments_μB": {"Mn": [4.23, -4.23]}, "list_of_orders": [{"order": "the ground state's order (spins opposed in all of the Mn–Mn pairs at 4.01 Å, none at 5.71 Å, half at 6.96 Å and all at 6.98 Å)", "energy_meV_per_magnetic_atom": -46}, {"order": "spins opposed in all of the Mn–Mn pairs at 4.01 Å, all at 5.71 Å, half at 6.96 Å and none at 6.98 Å", "energy_meV_per_magnetic_atom": -44}, {"order": "spins opposed in none of the Mn–Mn pairs at 4.01 Å, all at 5.71 Å, half at 6.96 Å and all at 6.98 Å", "energy_meV_per_magnetic_atom": -6.5}, {"order": "spins opposed in none of the Mn–Mn pairs at 4.01 Å, none at 5.71 Å, all at 6.96 Å and none at 6.98 Å", "energy_meV_per_magnetic_atom": -6.4}, {"order": "parallel spins", "energy_meV_per_magnetic_atom": 0}]}, "ground_state": {"method": "r²SCAN", "program": "dft", "energy_above_hull_meV_per_atom": 22}, "notes_on_the_results": {"notes": ["By their coarse meshes of k-points, the list's energies can be several meV off.", "Spins are opposed in all of the Mn–Mn pairs at 3.98 Å and in none at 5.72 Å. The spins form alternating (110) layers, 3.8 Å apart.", "This is the lowest state found from six collinear starts. The list's distances and energies, per Mn, are from rougher runs with fewer k-points, on the structure relaxed from parallel spins. With the two compared states relaxed and with the full k-points, this state lies 49 meV per Mn below parallel spins.", "Without a U, the gap in r²SCAN of a compound with moments on an open d shell can be several times too narrow."]}}